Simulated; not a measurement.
{"formula": "SrBeZr2N4", "space_group": "Cmcm", "property": "relaxed structure and formation energy", "method": {"name": "r²SCAN", "program": "dft", "known_error": "On compounds other than oxides and halides in our tests, it missed measured formation enthalpies by 0.06 eV per atom and volumes by 1.6% on average. Its competing phases and elements may have used any of our builds. Put on one zero, their energies agreed within 0.13 meV per atom in nine of ten, but about one magnetic run in fifty ended in another state."}, "notes": ["A learned potential took the relaxation's first steps, and DFT finished it. No distortion of lower symmetry was looked for, except any that an order of spins or orbitals brings, so the crystal may be unstable against one.", "The hull is built from a list of measured and predicted phases of these elements, in the same method. Most of those were relaxed by a learned potential and then loosely by DFT, which in a few left the potential's cell as it was.", "In our tests the cohesive energies of 22 transition metals missed by 0.4 eV per atom on average, and a compound carries its elements' errors in proportion.", "A label such as N1 counts that element's sites, in the structure's order.", "The formation energy is relative to fcc Sr (ferromagnetic in r²SCAN, unlike the real metal; the moments lower that metal by about 8 meV per Sr atom), hcp Be, ω-Zr (lower in r²SCAN than its usual form) and N₂ molecules.", "Our list of phases has no other structure of this formula, so none was compared."], "structure": {"cell": {"a": 3.268, "b": 11.053, "c": 10.869}, "sites": [["Sr", "4c", 0, 0.0984, 0.25], ["Be", "4c", 0, 0.824, 0.25], ["Zr", "8f", 0, 0.3651, 0.0548], ["N", "4a", 0, 0, 0], ["N", "4c", 0, 0.4095, 0.25], ["N", "8f", 0, 0.2562, 0.6144]], "relaxed_in": "r²SCAN", "before_relaxation": {"source": "a calculated one from the Alexandria database", "space_group": "Cmcm", "cell": {"a": 3.289, "b": 11.119, "c": 10.945}, "sites": [["Sr", "4c", 0, 0.0983, 0.25], ["Be", "4c", 0, 0.8244, 0.25], ["Zr", "8f", 0, 0.3652, 0.0544], ["N", "4a", 0, 0, 0], ["N", "4c", 0, 0.4099, 0.25], ["N", "8f", 0, 0.2569, 0.6152]]}}, "values": {"formation_energy_eV_per_atom": -1.686, "energy_above_hull_meV_per_atom": 0, "cohesive_energy_eV_per_atom": 6.2, "band_gap_eV": 0.93, "gap_is_direct": false, "least_direct_gap_eV": 1.09, "density_g_per_cm3": 5.67, "volume_Å3_per_atom": 12.27, "magnetic_order": "none", "dimensions_of_bonding": 3, "is_polar": false, "nearest_neighbours_Å": {"Be–N": 1.72, "Zr–N": 2.18, "Sr–N": 2.65}, "neighbours": {"Sr": "8 N (2 at 2.65, 4 at 2.73 and 2 at 2.93 Å) [1 more N at 3.44 Å]", "Be": "4 N (2 at 1.72 and 2 at 1.89 Å) [BeN₄ tetrahedron, angles 105 to 120°]", "Zr": "6 N at 2.18 to 2.29 Å, 2 Be at 2.72 Å and 5 Zr (1 at 3.21, 2 at 3.25 and 2 at 3.27 Å) [ZrN₆ octahedron, angles 81 to 98°]", "N1": "4 Zr at 2.29 Å and 2 Sr at 2.93 Å", "N2": "2 Be at 1.89 Å (120° apart), 2 Zr at 2.18 Å and 2 Sr at 2.65 Å", "N3": "1 Be at 1.72 Å, 3 Zr (1 at 2.20 and 2 at 2.21 Å) and 2 Sr at 2.73 Å"}, "shortest_distances_of_other_pairs_Å": {"Sr–Be": 2.98, "Sr–Sr": 3.27, "Be–Be": 3.27, "Sr–Zr": 3.63}, "lowest_mixture_of_other_formulas": [{"formula": "SrZr4N6", "space_group": "Cmcm", "share_of_atoms": 0.688, "formation_energy_eV_per_atom": -1.759, "structure_is_from": "Alexandria"}, {"formula": "SrBe2N2", "space_group": "I4/mcm", "share_of_atoms": 0.312, "formation_energy_eV_per_atom": -1.223, "structure_is_from": "the Materials Project"}], "energy_above_that_mixture_meV_per_atom": -95}, "notes_on_the_results": {"notes": ["Through its 8 N, Sr shares faces with 2 Sr, edges with 3 Be and 10 Zr, and corners with 2 Sr, 2 Be and 4 Zr. Through its 4 N, Be shares edges with 3 Sr and 4 Zr, and corners with 2 Sr, 2 Be (Be–N–Be 120°) and 2 Zr. Through its 6 N, Zr shares edges with 5 Sr, 2 Be and 5 Zr, and corners with 2 Sr, 1 Be and 3 Zr (Zr–N–Zr 154 to 180°).", "The relaxed crystal is itself among the listed phases, one from Alexandria.", "No moments survive from a start with parallel spins.", "The band gap is indirect, from Γ to the zone-boundary point k = (0, 1, 0). The least direct gap lies at a point near k = (0, 1, 0.17). Here k is in the reciprocal axes of the conventional cell.", "At its size, the gap in r²SCAN is typically 20 to 40% too narrow, by our tests, and can be under half the real one."]}, "run_times": {"relaxation_and_ground_state": ["The learned potential PET-MAD, first guess at the structure, which DFT may not use (16 atoms): 9 s on 4 vCPUs (AMD EPYC).", "r²SCAN single point, 2 runs (16 atoms): 20 s (81 k-points, spin-polarised) and 30 s (192 k-points) on 4 vCPUs (Intel Xeon).", "r²SCAN relaxation (16 atoms, 81 k-points, 6 steps): 8 s on 16 vCPUs (Intel Xeon).", "r²SCAN single point with band energies (16 atoms, 180 k-points, bands at 124 k-points): 20 s on 16 vCPUs (Intel Xeon).", "r²SCAN single point with band energies (16 atoms, 180 k-points, bands at 15 k-points): 14 s on 4 vCPUs (Intel Xeon).", "Together these used 12 vCPU-minutes."]}}